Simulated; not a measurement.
{"formula": "BaHBr", "space_group": "P4/nmm", "property": "Seebeck coefficient against doping and temperature", "of": {"carriers": "electrons"}, "method": {"name": "Boltzmann equation at a constant relaxation time, on HSE06's bands with spin–orbit coupling, as our own script fitted them to its levels and r²SCAN's", "program": "The DFT code and BoltzTraP2 26.3.1", "known_error": "In our only tests with gaps over 1 eV in r²SCAN, on three oxides and TiCoSb, whose gaps reach 2.2 eV, it fell short of all 14 measured coefficients, typically by a third."}, "notes": ["BoltzTraP2 interpolated the bands from 90 k-points that symmetry leaves distinct, and misses further points near the edges by about 1 meV.", "Each mass is that of one parabolic band with as many electrons and the same conductivity or Seebeck coefficient.", "The values without an axis are for grains of all orientations side by side.", "While one sign of carrier conducts, the coefficient depends on how the relaxation time changes with energy, and not on its length. The second set of values has scattering in proportion to the density of states, which in doped crystals missed measurements by more, nearly always falling short, and sometimes had the wrong sign.", "The highest power factor is sought among the dopings of 10¹⁷ to 10²¹ per cm³ that give the coefficient the carriers' own sign, and leave the Fermi level within 0.5 eV of the gap.", "Doping only moves the Fermi level in the static crystal's bands, which is crude at 10²¹ per cm³. Phonon drag and polarons are left out, and whether the crystal can be so doped or so heated isn't calculated.", "The remaining notes are on the crystal's structure and ground state.", "The gap in r²SCAN+rVV10 is typically 20 to 30% too narrow, by our tests."], "caution": "Some of these results are doubtful; see the notes after them.", "structure": {"origin_choice": 2, "cell": {"a": 4.52, "c": 7.32}, "sites": [["Ba", "2c", 0.25, 0.25, 0.1943], ["H", "2a", 0.75, 0.25, 0], ["Br", "2c", 0.25, 0.25, 0.6568]], "relaxed_in": "r²SCAN+rVV10", "starting_structure": "a measured one from the Crystallography Open Database"}, "values": {"net_doping_per_cm3": [1e+18, 1e+19, 1e+20, 1e+21], "seebeck_coefficient_microvolt_per_K": {"300 K": [-410, -219, -71, null], "600 K": [-500, -304, -129, null], "900 K": [-553, -356, -171, null]}, "seebeck_coefficient_with_scattering_by_density_of_states_microvolt_per_K": {"300 K": [-361, -176, -47, null], "600 K": [-452, -258, -92, null], "900 K": [-504, -307, -128, null]}, "seebeck_coefficient_by_axis_microvolt_per_K": {"a": {"300 K": [-410, -219, -72, null], "600 K": [-501, -305, -130, null], "900 K": [-555, -358, -174, null]}, "c": {"300 K": [-408, -217, -69, null], "600 K": [-496, -301, -124, null], "900 K": [-546, -349, -162, null]}}, "conductivity_over_relaxation_time_1e18_per_ohm_m_s": {"300 K": [0.055, 0.55, 5.4, null], "600 K": [0.054, 0.54, 5.3, null], "900 K": [0.053, 0.53, 5.2, null]}, "conductivity_over_relaxation_time_by_axis_1e18_per_ohm_m_s": {"a": {"300 K": [0.065, 0.65, 6.4, null], "600 K": [0.064, 0.64, 6.3, null], "900 K": [0.063, 0.63, 6.2, null]}, "c": {"300 K": [0.036, 0.35, 3.4, null], "600 K": [0.034, 0.34, 3.3, null], "900 K": [0.033, 0.33, 3.1, null]}}, "fermi_level_above_the_conduction_band_bottom_eV": {"300 K": [-0.06, 0.01, 0.14, null], "600 K": [-0.17, -0.05, 0.13, null], "900 K": [-0.31, -0.12, 0.1, null]}, "conductivity_mass_in_electron_masses": {"300 K": [0.51, 0.51, 0.53, null], "600 K": [0.52, 0.52, 0.53, null], "900 K": [0.53, 0.53, 0.54, null]}, "seebeck_mass_in_electron_masses": {"300 K": [0.52, 0.52, 0.53, null], "600 K": [0.53, 0.53, 0.53, null], "900 K": [0.53, 0.53, 0.54, null]}, "highest_power_factor_over_relaxation_time_1e10_W_per_m_K2_s": {"300 K": 3.1, "600 K": 8.8, "900 K": 16}, "doping_at_that_power_factor_per_cm3": {"300 K": 3e+19, "600 K": 1e+20, "900 K": 2e+20}, "seebeck_coefficient_at_that_power_factor_microvolt_per_K": {"300 K": -130, "600 K": -131, "900 K": -137}, "gap_of_these_bands_eV": 4.07}, "ground_state": {"method": "r²SCAN+rVV10", "program": "dft", "energy_above_hull_meV_per_atom": 0, "magnetic_order": "none"}, "notes_on_the_results": {"notes": ["The bands are r²SCAN's, corrected by a fit to HSE06's own levels at 58 k-points. Near the edges the fit misses a point that is left out of it by about 1 meV, on average.", "The bands have a gap of 4.07 eV, against a gap of 3.47 eV in r²SCAN with spin–orbit coupling.", "Within 0.3 eV of their bottom, the conduction bands have minima at Z (one valley). Valleys with a barrier of under 15 meV between them count as one.", "A null Seebeck coefficient at one doping is where the Fermi level would lie over 0.5 eV beyond the gap, which wasn't calculated."]}, "run_times": {"this_property": ["r²SCAN single point, 2 runs (6 atoms): 4 s (64 k-points) and 6 s (256 k-points) on 4 vCPUs (AMD EPYC).", "r²SCAN single point with band energies, 2 runs (6 atoms, 64 k-points): 5 s (bands at 18 k-points) and 6 s (bands at 63 k-points) on 4 vCPUs (AMD EPYC).", "r²SCAN+SOC single point with band energies, 2 runs (6 atoms, 64 k-points): 8 s (bands at 39 k-points) and 8 s (bands at 56 k-points) on 16 vCPUs (AMD EPYC).", "r²SCAN+SOC single point with band energies, 2 runs (6 atoms, 64 k-points): 8 s (bands at 10 k-points) and 18 s (bands at 23 k-points) on 4 vCPUs.", "Gaussian-process model of a hybrid's correction to the bands, 3 runs: 1 to 2 s each on 4 vCPUs (AMD EPYC), summing to 4 s.", "HSE06+SOC single point with band energies, 2 runs (6 atoms, 32 k-points, light settings): 28 s (bands at 20 k-points) and 30 s (bands at 28 k-points) on 16 vCPUs (AMD EPYC).", "BoltzTraP2, band interpolation and Boltzmann transport (6 atoms, 6 bands, 90 irreducible k-points): 5 s on 4 vCPUs (AMD EPYC).", "BoltzTraP2, band interpolation and search for valleys (6 atoms, 6 bands, 90 irreducible k-points): 3 s on 4 vCPUs (AMD EPYC).", "Together these used 24 vCPU-minutes."]}}